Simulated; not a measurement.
{"material": "amorphous Ge₃₉Se₅₄Te₇", "nominal_atomic_percent": {"Ge": 39.0, "Se": 54.0, "Te": 7.0}, "how_its_cells_were_made": "A learned potential (a NEP) cooled 6 melts of about 100 atoms (starting temperature 1200 K) at 0.7 K/ps, under 0.3 GPa, and another, PET-MAD, annealed them. VASP, in r²SCAN+rVV10 without spin, then relaxed each glass's atoms and volume at 0 K. The melts were cooled under a load, which was chosen to bring six trial glasses near their measured densities. So fast a quench leaves more disorder than a real glass has, and the composition may really crystallise or unmix.", "cell": "Number 1 of 6. One cell's values scatter about the glass's.", "atoms_in_the_cell": {"Ge": 39, "Se": 54, "Te": 7}, "structure": {"method": "A learned potential's quench, last relaxed in r²SCAN+rVV10 by our DFT code.", "cubic_cell_side_angstrom": 14.474, "positions_angstrom": {"Ge": [[1.76, 0.97, 13.21], [11.42, 5.63, 1.98], [8.82, 4.83, 10.52], [8.78, 11.36, 13.88], [13.91, 7.52, 2.09], [5.11, 8.11, 3.26], [8.76, 7.86, 8.45], [9.63, 8.61, 1.36], [4.04, 13.27, 7.57], [4.44, 0.25, 4.54], [13.54, 10.38, 10.8], [11.41, 0.32, 4.47], [14.33, 4.62, 6.74], [3.41, 3.73, 0.18], [4.3, 7.09, 0.49], [12.02, 0.84, 12.22], [13.72, 1.68, 9.26], [3.8, 7.33, 11.97], [11.02, 3.65, 7.73], [13.3, 11.95, 3.8], [10.55, 12.31, 1.94], [4.5, 13.85, 0.98], [5.61, 3.18, 10.62], [1.74, 7.61, 4.89], [7.2, 11.35, 8.44], [5.93, 2.01, 8.34], [9.89, 12.25, 5.88], [13.88, 12.9, 11.11], [7.61, 8.72, 5.81], [3.72, 10.97, 10.36], [14.0, 8.19, 7.74], [11.82, 2.82, 4.42], [2.81, 2.08, 7.41], [10.0, 11.56, 10.39], [11.85, 9.2, 14.38], [3.08, 11.49, 13.74], [1.6, 8.44, 9.26], [4.97, 1.84, 1.05], [8.52, 2.55, 13.36]], "Se": [[11.14, 10.71, 3.54], [12.97, 2.79, 11.22], [10.06, 3.89, 5.56], [11.65, 13.76, 10.45], [11.68, 9.37, 11.89], [9.37, 4.71, 12.8], [8.26, 12.54, 1.45], [12.16, 1.56, 7.5], [8.23, 9.09, 13.85], [13.09, 6.15, 0.33], [4.82, 9.52, 11.88], [5.7, 6.45, 13.16], [0.97, 3.33, 8.57], [10.39, 1.08, 13.87], [4.91, 5.88, 2.43], [3.04, 6.57, 9.87], [10.2, 6.68, 9.91], [12.21, 7.08, 3.72], [14.08, 3.57, 4.66], [6.57, 5.44, 10.23], [0.25, 9.29, 5.59], [8.32, 12.54, 11.93], [1.86, 5.9, 6.58], [12.38, 13.2, 5.99], [11.22, 11.66, 14.2], [13.81, 14.07, 13.27], [1.5, 6.59, 2.78], [11.45, 3.24, 2.11], [4.79, 2.3, 3.44], [3.78, 0.82, 9.17], [7.35, 8.91, 3.47], [9.15, 14.32, 4.59], [12.29, 13.97, 2.32], [4.44, 9.31, 1.35], [2.24, 7.0, 13.77], [9.89, 8.76, 6.57], [1.21, 2.69, 0.37], [2.41, 12.55, 11.51], [12.98, 10.33, 8.52], [5.94, 14.37, 6.35], [5.51, 12.51, 9.7], [2.13, 13.59, 0.56], [6.61, 10.87, 6.22], [0.59, 14.23, 9.48], [9.25, 6.18, 1.36], [0.88, 9.07, 11.48], [2.91, 10.23, 8.31], [9.38, 2.89, 9.27], [12.51, 5.57, 7.96], [7.94, 9.6, 9.9], [4.5, 3.6, 6.99], [7.24, 1.64, 11.62], [3.92, 8.54, 5.28], [5.4, 12.53, 13.74]], "Te": [[14.19, 9.86, 1.02], [8.9, 13.29, 8.43], [7.56, 2.38, 1.27], [1.99, 0.45, 5.59], [6.71, 6.76, 7.31], [4.66, 12.55, 3.25], [3.41, 3.43, 11.98]]}}, "density": {"method": "The volume that VASP's r²SCAN+rVV10 gave after the learned potential's quench.", "known_error": "It was about 4% under the measured density in 32 chalcogenide glasses and films.", "g_per_cm3": 4.38}, "thermal_conductivity": {"method": "Calculated by the harmonic theory of Allen and Feldman, in r²SCAN+rVV10 without spin, by our plane-wave PAW DFT code. That relaxed the cell's atoms again at its volume, to 0.003 eV/Å, and found its force constants by perturbation theory, at 300 eV and Γ. They were interpolated to 4×4×4 wavevectors, with the long-ranged forces of the Born charges. A mode's diffusivity sums its couplings to the others by the heat flux, and we gave that sum's delta function a Gaussian's standard deviation of 0.4 meV, which is four spacings of the lower half of the modes. The modes have Bose–Einstein statistics, and the structure is frozen at every temperature. Anharmonicity, the long free paths of sound waves, any electrons' heat and a film's interfaces are left out.", "known_error": "It usually reads low, and it failed its check on changes. For about 35 chalcogenide glasses and films at room temperature, it gave a median of about 0.75 of the measured value, and 0.6 to 1.15 for eight in ten. Most bulk selenides read about 0.7, as did Ge₂Sb₂Te₅, the best-measured film, while one laboratory's films and two Te-rich glasses mostly read high. It followed the changes among bulk Ge–Ga–Se glasses, but among like tellurides it did worse than assuming none. Other temperatures are unchecked, and many such glasses soften or crystallise below 600 K.", "at_300_k_w_per_m_k": 0.151, "along_x_y_and_z_at_300_k_w_per_m_k": [0.134, 0.143, 0.177], "by_temperature_w_per_m_k": {"100 K": 0.134, "150 K": 0.143, "200 K": 0.148, "250 K": 0.15, "300 K": 0.151, "400 K": 0.153, "500 K": 0.153, "600 K": 0.154}}, "dielectric_response": {"method": "Perturbation theory in r²SCAN+rVV10 by our DFT code, on one shifted k-point, with the ions' part from the harmonic modes at Γ. One soft mode can dominate that part in a cell.", "known_error": "These weren't checked against measurements, and defect levels in a quenched cell's gap can inflate them. In 99 chalcogenide cells the electronic constant was a median 6% above that of a method in VASP, and the static one 9%. In this cell, the program warned that the k-points may be too few for this response.", "electronic_dielectric_constant": 8.17, "static_dielectric_constant": 13.6, "mean_born_charges_e": {"Ge": 2.28, "Se": -1.48, "Te": -1.27}}, "run_times": ["r²SCAN+rVV10 relaxation, perturbation theory with a field and Allen–Feldman sums in our DFT code (100 atoms): 962 s on 16 vCPUs (AMD EPYC)."]}